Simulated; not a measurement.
{"formula": "CrPt6Zn", "space_group": "P4/mmm", "property": "altermagnetism and spin splitting", "method": {"name": "r²SCAN", "program": "dft", "known_error": "Its classing of a given order agreed with a second analysis for all 137 antiferromagnets in our tests, so it is as sure as the calculated order and structure."}, "notes": ["The values leave out spin–orbit coupling.", "The remaining notes are on the crystal's structure and ground state.", "r²SCAN can give a metal moments that are too large, or that the real one lacks, and can choose the wrong order."], "structure": {"cell": {"a": 3.898, "c": 7.779}, "sites": [["Cr", "1a", 0, 0, 0], ["Pt", "1c", 0.5, 0.5, 0], ["Pt", "1d", 0.5, 0.5, 0.5], ["Pt", "4i", 0, 0.5, 0.2486], ["Zn", "1b", 0, 0, 0.5]], "relaxed_in": "r²SCAN", "starting_structure": "a calculated one from the Open Quantum Materials Database"}, "values": {"is_altermagnet": false, "largest_spin_moment_within_a_sphere_μB": 3.02}, "ground_state": {"method": "r²SCAN", "program": "dft", "energy_above_hull_meV_per_atom": 0, "magnetic_order": "antiferromagnetic"}, "notes_on_the_results": {"notes": ["In the calculated order, spins are parallel out to 5.51 Å, and opposed in all of the Cr–Cr pairs at 7.78 Å and in none at 7.80 Å. The real crystal's pattern can be another.", "It isn't an altermagnet, since a translation takes one spin's atoms to the other's, which makes the two spins' bands the same at every k-point. None of the orders that were searched is one."]}}